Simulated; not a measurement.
{"formula": "Pb2In3PaTe6", "space_group": "C2/m", "property": "spin–orbit splittings at the band edges", "method": {"name": "r²SCAN with spin–orbit coupling", "program": "dft", "known_error": "In our tests on 11 semiconductors with no atom heavier than tellurium, r²SCAN's split-off energies were typically 5% under the measured ones (in Carrier and Wei, arXiv:cond-mat/0403409), while its gaps are usually too narrow, and its spin splittings have had only one test against measurement (Sakano et al., arXiv:1205.3005)."}, "notes": ["The bands, and so the gap, were made self-consistent with spin–orbit coupling, with no atom moved.", "The crystal has an inversion, which with time reversal keeps every level twofold, so no band's spins are split.", "Coordinates of k are in the reciprocal axes of the conventional cell.", "The remaining notes are on the crystal's structure and ground state.", "Few compounds of Pa have been made, so a missing competing phase is likelier than usual.", "Without spin–orbit coupling, the gap in r²SCAN+rVV10 of a compound of Pb, Bi or Po can be far wider than the real one, as it is in PbTe and Bi₂Te₃.", "With spin–orbit coupling a gap in r²SCAN+rVV10 is usually too narrow, so it needn't be nearer the real one than the gap without."], "values": {"r²SCAN_gap_without_the_coupling_eV": 0.51, "r²SCAN_gap_with_the_coupling_eV": 0.4, "valence_top_at": "zone-boundary point k = (0, 0, 0.5)", "conduction_bottom_at": "near k = (0.28, 1, −0.25)", "valence_spin_splitting_meV": 0, "valence_spin_splitting_coefficient_α_eV_Å": 0, "conduction_spin_splitting_meV": 0, "conduction_spin_splitting_coefficient_α_eV_Å": 0}, "structure": {"cell": {"a": 7.867, "b": 13.494, "c": 8.167, "beta": 108.29}, "sites": [["Pb", "4g", 0, 0.1661, 0], ["In", "2c", 0, 0, 0.5], ["In", "4h", 0, 0.3304, 0.5], ["Pa", "2b", 0, 0.5, 0], ["Te", "4i", 0.2703, 0, 0.2388], ["Te", "8j", 0.2314, 0.3444, 0.2297]], "relaxed_in": "r²SCAN+rVV10", "starting_structure": "a calculated one from the Alexandria database"}, "ground_state": {"method": "r²SCAN+rVV10", "program": "dft", "energy_above_hull_meV_per_atom": 33, "magnetic_order": "none"}, "notes_on_the_results": {"notes": ["Without the coupling, neither edge is a threefold level that lies clear of the other bands, so no split-off energy is given."]}, "run_times": {"this_property": ["r²SCAN single point, 2 runs (12 atoms): 21 s (3×3×3 k-mesh) and 41 s (96 k-points) on 4 vCPUs (Intel Xeon).", "r²SCAN single point with band energies, 2 runs (12 atoms, 63 k-points): 15 s (bands at 47 k-points) and 45 s (bands at 120 k-points) on 16 vCPUs (Intel Xeon).", "r²SCAN+SOC single point with band energies (12 atoms, 36 k-points, with a search for the band edges over many further k-points): 15 s on 16 vCPUs (AMD EPYC).", "Together these used 24 vCPU-minutes."]}}